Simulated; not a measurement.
{"material": "amorphous SiO₂/largely crystalline HfO₂ with an oxide layer of 50% Y and 50% Zr", "family": "dipole layers between amorphous silica and largely crystalline hafnia", "design": {"dopant": "Y", "codopant": "Zr", "share": 50}, "added_cations_1e14_per_cm2": {"Y": 3.63, "Zr": 3.63}, "method": "Learned potentials made this structure. NEP89 quenched the two films, and PET-MAD relaxed them, and then, with every mass set to 25 u, melted the middle of the stack at 5000 K, held it at 3200 K for 4.5 ps, cooled it to 1400 K in 9 ps and then to 100 K, and relaxed it. r²SCAN at 500 eV (PAW, Γ point, dipole correction) then relaxed it for up to 12 steps, towards 0.12 eV/Å. Atoms tagged 0 stayed where the potentials put them, and those tagged 2 moved as one body. The undoped stacks' and crystalline oxides' values were calculated beforehand in the DFT code, with the same PAW files. A threshold shift is the vacuum step of a blank, which is the same stack with a layer of HfO₂, less this stack's.", "check_against_measurements": "This method missed its check: for six elements, differences between mean shifts were 0.32 V off, where 0.25 was allowed and predicting no change gives 0.44. That supports a large change's direction, and not its size. The other quantities are unchecked. Measured with Y alone, in other stacks: −0.14 V for 0.1 nm of its oxide, and −0.22 V for 0.7 nm (Zheng et al., IEEE Transactions on Electron Devices, 2022). No measured shift was compared for Zr.", "limits": "There is no silicon channel, gate metal or fixed charge, and the layer was put at the interface by hand. The potentials have no explicit long-range electrostatics. PET-MAD's energies favour large dipoles more than r²SCAN's do, so it probably exaggerates differences between layers. The slab's free faces can set its gap. The melt's height is fixed by an assumed volume for each oxide, which the added thickness mostly repeats.", "note": "This is one small glass. Its step scatters from glass to glass by 0.6 to 1.2 V, depending on the layer, so only the mean of many is a prediction. A state's shares are as the DFT code divides it among the atoms, and another division would give other shares.", "zero_of_the_shifts": "The blank only adds HfO₂ to HfO₂, which should shift nothing, yet its vacuum step lies 0.26 ± 0.05 V from that of the stack with no layer, for an unknown cause. So the zero of these shifts is unsure by about that much, and those from the blank were mostly more negative than the measured ones.", "threshold_shift_of_all_cells_V": {"mean": -0.286, "standard_error": 0.068, "cells": 128, "mean_from_the_stack_with_no_layer": -0.021}, "r2SCAN": {"vacuum_step_hafnia_less_silica_eV": -1.839, "slab_gap_eV": 4.038, "highest_filled_state_shares": {"Si": 0.0, "O": 0.95, "Hf": 0.04, "Zr": 0.0, "Y": 0.01}, "lowest_empty_state_shares": {"Si": 0.01, "O": 0.41, "Hf": 0.18, "Zr": 0.38, "Y": 0.03}, "threshold_shift_V": -0.466, "largest_force_left_eV_per_angstrom": 1.16, "dopants": {"Y": {"effective_coordination_number": 5.02, "oxygen_bond_angstrom": 2.229, "share_of_its_oxygens_on_Si": 0.39, "share_of_its_oxygens_on_Hf": 0.7}, "Zr": {"effective_coordination_number": 5.59, "oxygen_bond_angstrom": 2.095, "share_of_its_oxygens_on_Si": 0.41, "share_of_its_oxygens_on_Hf": 0.64}}, "Si_O_Si_bridges": 38, "oxygens_on_one_Si": 21, "O_O_bonds": 0}, "structure_from_the_learned_potentials": {"cell_angstrom": [10.5, 10.5, 29.0], "elements": "Si O Si Si Si O O Si O O Si O O O O O Si O Si O O O O Si O Si Si O O O O Si O O O Si Si Si O O O Si Si Si Si O Si O O O O O O Si O O Si O O O O O O O O O Si O O Si O O Hf Hf O O O O Hf O Hf O O O O O O O Hf O O O O Hf Hf O O O Hf Hf O O Hf Hf O O O Hf O O O O O O O Hf Hf O Hf O O O O O O O O Hf O Hf O Hf Hf O O Hf O Hf O Hf O Hf Hf O O Zr O O O O O Y O O O Zr O Y Y Zr Zr O O O Y O", "tags": "0001010000011000011101010110001101000011101101101010110000110100111010112122212111221112112122221221222122112211222122111122111212112112212211111111111111111111111111", "positions_angstrom": [[4.517, 4.554, 6.108], [3.075, 4.313, 6.801], [4.161, 9.939, 6.125], [5.425, 8.207, 12.102], [8.043, 7.101, 6.19], [4.089, 0.518, 10.233], [4.951, 3.144, 5.451], [3.866, 0.668, 8.606], [1.1, 3.578, 8.468], [8.564, 9.489, 8.556], [5.426, 1.963, 6.468], [7.968, 0.042, 12.808], [8.998, 4.598, 12.91], [9.339, 2.092, 8.196], [1.422, 2.11, 6.36], [8.844, 5.83, 5.594], [1.598, 0.598, 6.941], [7.52, 2.398, 16.319], [0.895, 0.702, 11.443], [5.757, 1.24, 12.37], [9.036, 8.365, 6.252], [4.586, 4.353, 11.315], [6.899, 2.22, 7.034], [9.504, 7.541, 11.734], [2.257, 0.732, 8.42], [5.785, 5.361, 10.989], [6.858, 0.246, 11.678], [7.51, 6.721, 7.688], [4.508, 1.939, 7.822], [8.569, 0.456, 6.299], [9.472, 10.022, 15.056], [8.937, 10.193, 10.005], [5.689, 4.797, 7.215], [2.348, 5.43, 15.213], [2.621, 10.382, 5.906], [6.006, 6.187, 7.987], [9.541, 4.578, 6.31], [8.461, 1.982, 6.815], [5.855, 6.652, 12.025], [5.657, 6.066, 9.533], [7.641, 0.654, 10.321], [9.264, 9.726, 7.089], [3.905, 5.965, 14.957], [8.669, 6.896, 19.873], [1.624, 3.633, 6.915], [10.196, 0.682, 10.34], [0.445, 10.422, 14.531], [5.227, 0.574, 5.653], [4.499, 6.95, 16.174], [0.638, 4.596, 6.05], [9.633, 3.699, 10.38], [5.017, 7.252, 7.266], [0.845, 1.222, 15.505], [3.325, 9.931, 11.342], [9.304, 4.631, 7.943], [4.519, 5.859, 5.117], [5.155, 7.275, 5.64], [0.322, 10.137, 7.134], [6.311, 9.251, 11.222], [1.778, 9.879, 10.979], [6.736, 7.377, 5.256], [0.549, 7.39, 12.255], [4.384, 8.617, 5.218], [4.37, 9.854, 7.764], [9.252, 8.89, 10.916], [7.174, 4.522, 11.026], [8.765, 4.727, 11.324], [8.979, 3.137, 5.793], [5.662, 6.919, 18.824], [10.008, 3.449, 8.828], [1.832, 2.01, 11.439], [9.138, 6.251, 10.845], [3.8, 2.85, 22.363], [1.993, 3.554, 19.066], [9.044, 1.439, 21.878], [3.802, 1.477, 23.837], [2.053, 3.968, 22.061], [4.29, 0.06, 19.844], [0.302, 2.853, 22.358], [4.35, 2.17, 15.009], [5.589, 8.892, 19.637], [2.292, 1.423, 18.366], [5.549, 1.439, 21.877], [3.798, 6.737, 23.808], [3.483, 7.006, 13.776], [10.306, 7.404, 19.972], [6.905, 0.149, 19.32], [2.056, 9.224, 22.049], [5.522, 1.765, 19.67], [2.094, 8.999, 18.844], [7.301, 4.298, 23.882], [0.495, 2.725, 20.217], [3.797, 4.295, 23.883], [0.304, 8.107, 22.329], [5.549, 5.446, 23.447], [9.049, 3.964, 22.066], [6.065, 3.919, 18.504], [3.807, 9.533, 23.867], [9.054, 0.183, 23.455], [1.739, 6.931, 19.395], [5.549, 3.965, 22.071], [0.303, 4.298, 23.876], [7.304, 8.104, 22.334], [2.715, 1.87, 16.416], [0.3, 6.737, 23.801], [5.546, 6.692, 21.855], [1.108, 3.237, 16.971], [8.0, 4.627, 18.191], [5.558, 9.222, 22.052], [2.053, 6.697, 21.851], [5.64, 8.865, 13.597], [3.866, 2.932, 20.207], [7.298, 1.479, 23.839], [0.305, 9.535, 23.867], [0.303, 1.478, 23.828], [9.224, 1.461, 19.758], [3.805, 8.105, 22.331], [7.298, 6.738, 23.81], [7.002, 0.467, 17.239], [3.859, 7.927, 20.284], [9.384, 4.438, 16.314], [8.404, 6.743, 18.139], [9.045, 6.694, 21.852], [7.308, 9.534, 23.873], [7.941, 5.392, 20.04], [1.82, 7.008, 17.347], [0.13, 0.089, 20.04], [2.052, 5.446, 23.44], [5.703, 9.112, 17.568], [7.298, 2.851, 22.364], [9.003, 0.718, 17.719], [6.414, 7.153, 17.0], [9.05, 5.445, 23.442], [1.433, 9.11, 14.747], [9.243, 3.057, 18.44], [5.556, 0.183, 23.456], [2.057, 1.441, 21.876], [9.614, 2.341, 16.599], [9.053, 9.222, 22.05], [2.056, 0.183, 23.453], [7.599, 7.658, 15.522], [2.091, 0.162, 19.918], [7.873, 9.194, 14.215], [6.585, 10.429, 15.349], [8.594, 7.6, 13.103], [0.82, 5.339, 16.605], [5.388, 1.575, 17.604], [0.413, 0.384, 12.983], [2.995, 5.31, 19.543], [4.926, 4.748, 14.823], [3.489, 0.196, 12.773], [3.214, 8.663, 16.978], [3.491, 10.474, 15.863], [7.512, 8.071, 20.25], [3.941, 8.456, 11.439], [5.493, 3.491, 16.426], [7.346, 2.496, 20.303], [8.466, 5.749, 14.63], [5.093, 5.279, 20.035], [1.464, 7.253, 13.955], [4.835, 0.279, 14.326], [3.597, 3.535, 17.234], [0.711, 5.168, 18.669], [6.856, 5.199, 16.484], [3.902, 2.43, 11.794], [10.479, 6.495, 15.09]]}, "structure_after_r2SCAN": {"cell_angstrom": [10.5, 10.5, 29.0], "elements": "Si O Si Si Si O O Si O O Si O O O O O Si O Si O O O O Si O Si Si O O O O Si O O O Si Si Si O O O Si Si Si Si O Si O O O O O O Si O O Si O O O O O O O O O Si O O Si O O Hf Hf O O O O Hf O Hf O O O O O O O Hf O O O O Hf Hf O O O Hf Hf O O Hf Hf O O O Hf O O O O O O O Hf Hf O Hf O O O O O O O O Hf O Hf O Hf Hf O O Hf O Hf O Hf O Hf Hf O O Zr O O O O O Y O O O Zr O Y Y Zr Zr O O O Y O", "tags": "0001010000011000011101010110001101000011101101101010110000110100111010112122212111221112112122221221222122112211222122111122111212112112212211111111111111111111111111", "positions_angstrom": [[4.517, 4.554, 6.108], [3.075, 4.313, 6.801], [4.161, 9.939, 6.125], [5.474, 8.096, 12.052], [8.043, 7.101, 6.19], [4.12, 0.47, 10.222], [4.951, 3.144, 5.451], [3.866, 0.668, 8.606], [1.1, 3.578, 8.468], [8.564, 9.489, 8.556], [5.426, 1.963, 6.468], [7.969, -0.092, 12.866], [9.094, 4.51, 12.876], [9.339, 2.092, 8.196], [1.422, 2.11, 6.36], [8.844, 5.83, 5.594], [1.598, 0.598, 6.941], [7.828, 2.179, 16.227], [0.948, 0.599, 11.42], [5.808, 1.15, 12.368], [9.036, 8.365, 6.252], [4.597, 4.257, 11.263], [6.899, 2.22, 7.034], [9.52, 7.442, 11.677], [2.257, 0.732, 8.42], [5.806, 5.264, 10.961], [6.907, 0.157, 11.694], [7.51, 6.721, 7.688], [4.508, 1.939, 7.822], [8.569, 0.456, 6.299], [9.57, 9.83, 15.041], [8.979, 10.137, 10.008], [5.689, 4.797, 7.215], [2.337, 5.06, 15.321], [2.621, 10.382, 5.906], [6.006, 6.187, 7.987], [9.541, 4.578, 6.31], [8.461, 1.982, 6.815], [5.896, 6.543, 12.006], [5.69, 6.026, 9.535], [7.71, 0.606, 10.375], [9.264, 9.726, 7.089], [3.783, 5.643, 14.854], [9.272, 6.472, 19.951], [1.624, 3.633, 6.915], [10.259, 0.598, 10.31], [0.536, 10.245, 14.468], [5.227, 0.574, 5.653], [4.276, 6.862, 15.883], [0.638, 4.596, 6.05], [9.66, 3.641, 10.382], [5.017, 7.252, 7.266], [1.014, 1.034, 15.403], [3.383, 9.85, 11.315], [9.304, 4.631, 7.943], [4.519, 5.859, 5.117], [5.155, 7.275, 5.64], [0.322, 10.137, 7.134], [6.356, 9.172, 11.209], [1.84, 9.788, 10.944], [6.736, 7.377, 5.256], [0.566, 7.271, 12.165], [4.384, 8.617, 5.218], [4.37, 9.854, 7.764], [9.263, 8.815, 10.904], [7.186, 4.411, 11.029], [8.769, 4.649, 11.31], [8.979, 3.137, 5.793], [6.387, 6.494, 18.517], [10.008, 3.449, 8.828], [1.879, 1.908, 11.478], [9.098, 6.173, 10.79], [4.282, 2.407, 22.313], [2.573, 3.264, 18.998], [9.525, 0.996, 21.828], [4.284, 1.035, 23.787], [2.534, 3.525, 22.011], [4.692, -0.406, 19.907], [0.783, 2.41, 22.308], [4.585, 2.013, 15.008], [6.009, 8.415, 19.436], [2.675, 0.99, 18.188], [6.03, 0.996, 21.827], [4.28, 6.295, 23.758], [3.339, 6.474, 13.53], [10.924, 7.089, 20.158], [7.161, -0.41, 18.99], [2.537, 8.782, 21.999], [5.887, 1.2, 19.661], [2.56, 8.657, 19.011], [7.782, 3.855, 23.832], [0.999, 2.323, 20.138], [4.279, 3.853, 23.833], [0.785, 7.665, 22.279], [6.03, 5.003, 23.397], [9.53, 3.522, 22.016], [6.462, 3.673, 18.386], [4.288, 9.091, 23.817], [9.535, -0.26, 23.405], [2.334, 6.581, 19.47], [6.03, 3.523, 22.021], [0.784, 3.855, 23.826], [7.785, 7.662, 22.283], [2.906, 1.684, 16.316], [0.781, 6.295, 23.751], [6.028, 6.25, 21.805], [1.365, 3.009, 16.987], [8.352, 4.487, 18.057], [6.039, 8.78, 22.002], [2.534, 6.255, 21.801], [5.666, 8.674, 13.578], [4.272, 2.411, 20.16], [7.779, 1.037, 23.789], [0.786, 9.092, 23.817], [0.784, 1.036, 23.778], [9.729, 1.242, 19.685], [4.286, 7.662, 22.281], [7.779, 6.295, 23.76], [7.407, 0.333, 17.076], [4.416, 7.342, 20.196], [9.624, 4.207, 16.193], [9.521, 6.166, 18.236], [9.526, 6.251, 21.802], [7.789, 9.092, 23.822], [8.236, 5.083, 19.986], [2.066, 6.79, 17.432], [0.525, -0.238, 19.91], [2.534, 5.003, 23.39], [5.361, 8.613, 17.473], [7.779, 2.409, 22.314], [9.39, 0.573, 17.671], [6.135, 6.869, 16.6], [9.532, 5.003, 23.392], [1.518, 8.934, 14.648], [9.566, 2.923, 18.404], [6.037, -0.259, 23.406], [2.538, 0.998, 21.826], [9.954, 2.197, 16.55], [9.534, 8.78, 22.0], [2.538, -0.259, 23.403], [7.628, 7.476, 15.537], [2.465, -0.088, 19.888], [7.964, 9.003, 14.208], [6.682, 10.161, 15.375], [8.658, 7.453, 13.081], [0.914, 5.219, 16.82], [5.77, 1.318, 17.583], [0.415, 0.222, 12.932], [3.619, 4.924, 19.508], [4.998, 4.601, 14.947], [3.56, 0.081, 12.758], [3.236, 8.604, 16.974], [3.578, 10.313, 15.687], [8.031, 7.649, 20.176], [3.992, 8.365, 11.4], [5.788, 3.246, 16.442], [7.756, 1.936, 20.22], [8.648, 5.577, 14.649], [5.718, 4.992, 19.962], [1.448, 7.058, 13.875], [4.971, 0.128, 14.272], [3.887, 3.212, 17.303], [1.301, 4.838, 18.814], [7.105, 4.998, 16.334], [3.943, 2.349, 11.827], [10.597, 6.415, 15.172]]}, "run_times": ["melt and quench of 2 cells with the learned potential PET-MAD, 64 runs (166 atoms): 2,063 to 6,118 s each on 4 vCPUs (AMD EPYC, Intel Xeon).", "r²SCAN relaxation, 128 runs (166 atoms): 125 to 1,102 s each on 16 vCPUs (AMD EPYC, Intel Xeon).", "HSE06 single point, 4 runs (166 atoms): 423 to 1,475 s each on 16 vCPUs (AMD EPYC, Intel Xeon)."]}